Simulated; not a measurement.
{"formula": "Cs3Sm3NpS8", "space_group": "R-3m", "property": "band gap", "method": {"name": "HSE06, without phonons or spin–orbit coupling", "program": "Our DFT code (and our DFT code for the ground state's spin–orbit coupling)", "known_error": "We have no test on such magnets, and in our tests on four magnetic dioxides of actinides HSE06 missed the measured gap by 0.3 eV on average."}, "notes": ["Whether the gap is direct is judged in the zone of the magnetic cell, which is twice as large as the crystal's primitive cell and folds its bands.", "Real 4f levels can lie within the gap, and absorb light below it.", "Spin–orbit coupling, which is left out, splits a partly filled f shell, and may change this gap markedly.", "The remaining notes are on the crystal's structure and ground state.", "Sm is calculated as trivalent, with its 4f electrons held in the core, so their moment and levels are left out. Its PAW file is pslibrary's, regenerated with an added f projector that was set by agreement with VASP.", "Sm's empty 4f level may really lie below the conduction band, and narrow the gap.", "A partly filled 5f shell has several states in r²SCAN, and a calculation can end in one that is up to 0.1 eV per atom above the lowest, with another gap and another ranking of the magnetic orders.", "The ground state's moments on neptunium are the spins alone, without the orbital moments that spin–orbit coupling brings. The real moments on neptunium, and their order, may be quite different, or they may vanish.", "r²SCAN puts the filled 5f levels of neptunium too high and the empty ones too low, so the real gap may be much wider than r²SCAN's.", "r²SCAN+rVV10 can choose the wrong magnetic order, or give one to a crystal that really has none."], "structure": {"cell": {"a": 8.194, "c": 24.44}, "sites": [["Cs", "9d", 0.5, 0, 0.5], ["Sm", "9e", 0.5, 0, 0], ["Np", "3a", 0, 0, 0], ["S", "6c", 0, 0, 0.2718], ["S", "18h", 0.1613, 0.8387, 0.06]], "relaxed_in": "r²SCAN+rVV10", "starting_structure": "a calculated one from the Alexandria database"}, "values": {"band_gap_eV": 2.89, "gap_type": "direct", "least_direct_gap_eV": 2.89, "band_gap_with_spin_orbit_eV": null}, "ground_state": {"method": "r²SCAN+rVV10", "program": "Our DFT code, and our DFT code for spin–orbit coupling", "energy_above_hull_meV_per_atom": 0, "band_gap_eV": 1.47, "band_gap_with_spin_orbit_eV": 1.3, "magnetic_order_without_4f_moments": "antiferromagnetic"}, "notes_on_the_results": {"notes": ["HSE06 with spin–orbit coupling isn't set up here for magnets. The change that the coupling makes in r²SCAN+rVV10 would leave a gap of 2.72 eV, but what it does to this partly filled shell there needn't hold in HSE06.", "The remaining notes are on the crystal's structure and ground state.", "The earlier builds can't add it with PAW files that hold 4f electrons in the core. The runs started from the ground state's moments, but not from its filling of the f orbitals, and may have ended in another. The two runs' gaps are 1.38 eV with the coupling and 1.55 eV without it, and the gap that is given adds that change to the ground state's own. The run with the coupling was started afresh, and also from the state without it. The starts ended within 0.1 meV per atom of each other, and the first is given."]}, "run_times": {"this_property": ["Our DFT code, HSE06 single point with band energies, 2 runs (30 atoms, 8 k-points, bands at 4 k-points, spin-polarised): 14 to 15 min each on 32 vCPUs (Intel Xeon).", "Our DFT code, PBEsol+U single point, 2 runs (30 atoms, 4 k-points, spin-polarised): 72 s to 2.6 min each on 4 vCPUs (Intel Xeon).", "Our DFT code, PBEsol+U search for the lowest filling of the orbitals (30 atoms, 4 k-points, spin-polarised, light settings): 6.3 min on 4 vCPUs (Intel Xeon).", "Together these used 16 vCPU-hours."]}}